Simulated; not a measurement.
{"formula": "Zr2Mn3Si", "space_group": "P6_3/mmc", "property": "Bader charges", "method": {"name": "r²SCAN, with Bader's analysis of the density", "program": "our DFT code", "known_error": "In our tests on over 100 crystals, our DFT code's and VASP's mean charges of an element differed by 0.01 e in the median, and by about 0.3 e at most, in perchlorates, where our DFT code's match a calculation with all the electrons."}, "notes": ["A Bader charge is not an oxidation state: in a salt it's usually smaller, and in an alloy it also counts how the atoms share the space.", "Our own script averages the atoms' charges, and gives any maximum of the density on a bond between two like atoms of a non-metal or metalloid to those atoms.", "Electrons between the atoms, as in an electride, count as an atom's unless the density has a maximum there.", "The remaining notes are on the crystal's structure and ground state.", "r²SCAN can give a metal moments that are too large, or that the real one lacks, and can choose the wrong order.", "r²SCAN's large moments on Mn made several metals' volumes over 5% too large in our tests."], "caution": "The crystal's structure or ground state is in some doubt; see the notes after the results.", "structure": {"cell": {"a": 5.235, "c": 8.217}, "sites": [["Zr", "4f", "1/3", "2/3", 0.055], ["Mn", "6h", 0.8309, 0.6618, 0.25], ["Si", "2a", 0, 0, 0]], "relaxed_in": "r²SCAN", "starting_structure": "a calculated one from the Open Quantum Materials Database"}, "values": {"mean_charges_e": {"Zr": 1.21, "Mn": -0.38, "Si": -1.28}, "mean_basin_volumes_Å3": {"Zr": 15.6, "Mn": 15.5, "Si": 19.6}}, "ground_state": {"method": "r²SCAN", "program": "our DFT code", "energy_above_hull_meV_per_atom": 68, "magnetic_order": "antiferromagnetic", "kind_of_order_is_decided_in_this_method": false}, "notes_on_the_results": {"notes": ["The remaining notes are on the crystal's structure and ground state.", "The magnetic order is undecided, since the lowest states are too close to rank with confidence.", "In its magnetic order, a distortion strains the crystal by up to 0.5% and shifts atoms by up to 0.04 Å, which is averaged out in the structure that is given."]}, "run_times": {"this_property": ["Our DFT code, r²SCAN single point with Bader charges (24 atoms, 300 k-points, spin-polarised): 81 s on 16 vCPUs (AMD EPYC)."]}}